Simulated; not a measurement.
{"formula": "AlSnSbO6", "space_group": "P-31c", "property": "point defect", "of": {"defect": "Ga on Sn's site"}, "method": {"name": "r²SCAN supercell at one k-point, searched from several starting structures in PBEsol, corrected for its size, and set against HSE06's band edges", "program": "VASP 6.6.1, with our DFT code for the band edges and the permittivity, and pydefect 0.10.1 for the correction", "known_error": "Twenty-four acceptors' levels were 0.26 eV from measured ones on average, and mostly too deep, and localised holes were up to 0.8 eV too deep; formation energies were 0.5 eV off for Schottky and Frenkel pairs, nearly all in halides, and a like calculation of neutral oxygen vacancies was 0.8 eV off."}, "notes": ["Charges from +1 to −1 were calculated, in a supercell of 72 atoms whose images lie 10.0 Å apart. There, at one mean-value k-point, away from Γ, VASP relaxed eight defect structures with PBEsol, and then, with r²SCAN, the best at each charge that the defect held. A relaxation stops, often at its first step in the second functional, once it is predicted to gain under 4 meV more in the first or 8 meV in the second, and that gain is counted. One that runs out of steps may have up to 50 meV left. The size correction (after Kumagai and Oba) uses a static permittivity of 10.7 to 12.3 by axis.", "The remaining notes are on the crystal's structure and ground state.", "The gap in r²SCAN is typically 20 to 30% too narrow, by our tests."], "caution": "Some of these results are doubtful; see the notes after them.", "structure": {"cell": {"a": 4.997, "c": 8.867}, "sites": [["Al", "2c", "1/3", "2/3", 0.25], ["Sn", "2b", 0, 0, 0], ["Sb", "2d", "2/3", "1/3", 0.25], ["O", "12i", 0.0113, 0.3521, 0.1323]], "relaxed_in": "r²SCAN", "starting_structure": "a calculated one from the Alexandria database"}, "values": {"host_band_gap_eV": 3.56, "stable_charges": [0, -1], "further_charges_may_be_stable": true, "transition_levels": [{"charges": "0/-1", "above_valence_band_eV": 1.35, "below_conduction_band_eV": 2.21, "kind": "hole localised at the defect"}], "formation_energy_with_fermi_level_at_valence_band_top_eV": {"0": 2.15, "-1": 3.5}, "formation_energy_with_fermi_level_in_mid_gap_eV": 1.72, "growth_for_these_energies": {"favours_the_defect": "most", "chemical_potentials_from_elements_at_0_K_eV": {"Ga": -3.57, "Sn": -3.41}, "in_equilibrium_with": ["the phases into which the crystal would decompose, in its place", "O₂ gas at 1000 K and 1 bar", "solid SnO₂ from the Materials Project", "solid Ga₂O₃ from the Materials Project"]}, "unpaired_electrons": {"0": 1, "-1": 0}, "capture_of_a_carrier": {"charge_before": 0, "captures": "electron", "zero_phonon_line_eV": 2.21, "relaxation_energy_eV": 1.16, "mean_phonon_energy_meV": 61, "huang_rhys_factor": 19.2, "classical_barrier_to_nonradiative_capture_eV": 0.23, "emission_peak_if_radiative_eV": 1.04, "emission_width_at_300_K_eV": 0.69}}, "ground_state": {"method": "r²SCAN", "program": "our DFT code", "energy_above_hull_meV_per_atom": 42, "magnetic_order": "none"}, "notes_on_the_results": {"notes": ["Aligned by the mean electrostatic potential, HSE06's valence-band top lies 0.89 eV below r²SCAN's, and its conduction-band bottom 0.17 eV above r²SCAN's, whose gap is 2.49 eV with the supercell's settings. These values leave out spin–orbit coupling, which hardly changes the ground state's gap. Unless it is said below, a deep level stays put while those edges move, so its depth changes by that edge's shift.", "At the level (0/−1) the hole is localised on a single O (one with 1 Al, 1 Ga and 1 Sb neighbours). Its energy is taken from the orbital that it empties, in the distorted cell with that orbital filled, since r²SCAN would spread it out, and moves with the valence-band top from r²SCAN to HSE06. It isn't known whether the defect can turn positive, since no starting structure put a second hole into the first one's distortion.", "At a charge of −1, it has 6 O at 2.06 Å, where Sn had 6 O at 2.09 Å. At a charge of 0 the defect has the localised hole. 74% of its orbital is on one O, with 11% on another O nearby. The first O's bond to Al, of 1.90 Å, lengthens by 0.07 Å, its bond to Sb, of 1.96 Å, lengthens by 0.11 Å, and its bond to Ga, of 2.06 Å, lengthens by 0.17 Å.", "These energies put the crystal 42 meV per atom above its competing phases of other formulas, so it is taken as level with them, which narrows the chemical potentials' range or fixes them.", "At a charge of 0 the defect can capture an electron from the conduction-band bottom, which frees 2.21 eV. The atoms then move, by 2.5 amu^½ Å in mass-weighted distance, and give 1.16 eV to phonons, so the emission peaks at 1.04 eV. Of that relaxation, 0.35 eV is the correction for the cell's size, mostly for the ions' polarisation beyond it. The motion and its forces are only those within the cell. By the forces that set off that motion, the phonons' mean energy is 61 meV, and so the Huang–Rhys factor is 19. That makes the band 0.63 eV wide at half its height in the cold, and 0.69 eV at 300 K. The two states' parabolas cross 0.23 eV up, which is the classical barrier to capture without light. Any error in HSE06's gap passes into these energies. Stiff modes rule the phonons' mean energy, so the Huang–Rhys factor is a lower bound. In our tests in GaN, this method's emission peaks were 0.15 to 0.9 eV too low.", "By this method a hole also traps itself in the perfect crystal, by 0.66 eV, so no more than the rest of its depth binds it to the defect.", "O₂ is taken as no richer than at 1000 K and 1 bar, and all else is at 0 K. With the Fermi level less than 0.06 eV below the conduction-band bottom its energy is below zero, so it would form until it had pushed the Fermi level back.", "Only the nearest neighbours are listed, so longer bonds may be left out. HSE06 often makes so wide a gap too narrow, by a few tenths of an eV or, in the widest, by over 2 eV, so levels may lie further from one edge or both than is given, and one just inside the true gap may be missed. The edges' error also passes into the formation energies of charged states, and of those with a shallow or localised carrier."]}, "run_times": {"this_property": ["Our DFT code, r²SCAN single point (18 atoms, 75 k-points): 11 s on 4 vCPUs (Intel Xeon).", "Our DFT code, HSE06 single point with band energies (18 atoms, 75 k-points, bands at 1 k-point): 76 s on 16 vCPUs (Intel Xeon).", "Our DFT code, r²SCAN single point with band energies (18 atoms, 144 k-points, bands at 4 k-points): 13 s on 4 vCPUs (Intel Xeon).", "Our DFT code, r²SCAN DFPT Γ-point phonons, permittivity and Born charges with their ground state (18 atoms, 75 k-points, further k-points of its own for the field's response): 55 s on 16 vCPUs (Intel Xeon).", "pydefect, finite-size charge corrections, 13 runs: 2 s each on 4 vCPUs (Intel Xeon), summing to 26 s.", "Its runs, timed or not, include those on the perfect crystal, and any on an element, but not those behind its hull of competing phases."]}}